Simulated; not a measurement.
{"formula": "NaCaAlSi2O7", "space_group": "Cmm2", "property": "effective masses", "method": {"name": "r²SCAN without spin–orbit coupling or phonons, as the bare bands' conductivity masses, averaged over each edge's carriers at 300 K", "program": "The DFT code and BoltzTraP2 26.3.1", "known_error": "We have no test on bands as narrow as its holes', whose masses depend strongly on the functional, and whose real carriers often hop as small polarons, while in our tests the electrons' masses of 12 semiconductors were 8% off HSE06's."}, "notes": ["A carrier's mass is the harmonic mean over directions.", "The distance to the next band is the least at one k-point, among the states within 0.1 eV of the edge.", "Values are capped at 50 mₑ. A heavier mass is only rough, and the interpolation's noise can make it far too light.", "Coordinates of k are in the reciprocal axes of the conventional cell.", "The remaining notes are on the crystal's structure and ground state.", "The gap in r²SCAN is typically 20 to 30% too narrow, by our tests."], "values": {"electron_mass_mₑ": 0.48, "electron_masses_by_direction_mₑ": {"along a": 0.45, "along b": 0.46, "along c": 0.55}, "electron_density_of_states_mass_mₑ": 0.48, "effective_density_of_conduction_states_at_300_K_per_cm3": 8.3e+18, "conduction_bottom_at": "Γ", "distance_to_the_next_conduction_band_eV": 1.77, "hole_mass_mₑ": 6.2, "hole_masses_by_direction_mₑ": {"along c": 2.4, "along b": 24, "along a": "over 50"}, "hole_density_of_states_mass_mₑ": 9.1, "effective_density_of_valence_states_at_300_K_per_cm3": 6.9e+20, "valence_top_at": "near k = (0.42, 0.01, 0.5)", "distance_to_the_next_valence_band_eV": 0.02}, "structure": {"cell": {"a": 10.757, "b": 10.822, "c": 5.039}, "sites": [["Na", "4d", 0.1568, 0, 0], ["Ca", "4e", 0, 0.3379, 0.031], ["Al", "4c", 0.25, 0.25, 0.5154], ["Si", "4d", 0.3576, 0, 0.5646], ["Si", "4e", 0, 0.143, 0.4703], ["O", "2a", 0, 0, 0.3608], ["O", "2b", 0, 0.5, 0.6989], ["O", "4d", 0.3651, 0, 0.2494], ["O", "4e", 0, 0.1554, 0.7833], ["O", "8f", 0.1198, 0.2084, 0.324], ["O", "8f", 0.2042, 0.3786, 0.7034]], "relaxed_in": "r²SCAN", "starting_structure": "a calculated one from the Materials Project"}, "ground_state": {"method": "r²SCAN", "program": "dft", "energy_above_hull_meV_per_atom": 5, "magnetic_order": "none"}, "notes_on_the_results": {"notes": ["Holes, whose edge lies at a point near k = (0.42, 0.01, 0.5): 2.36 mₑ along c, 23.8 along b and 69 along a, with a harmonic mean of 6.24. Their density-of-states mass, with all bands and valleys, is 9.12 mₑ. At the edge's own wavevector, the next band lies 0.08 eV lower. Among the states within 0.1 eV of the edge, that vertical distance falls to about 0.02 eV."]}, "run_times": {"this_property": ["r²SCAN single point with band energies, 6 runs (24 atoms, 45 k-points): from 12 s (bands at 25 k-points) to 72 s (bands at 320 k-points) on 16 vCPUs (Intel Xeon), summing to 4.0 min.", "r²SCAN single point with band energies (24 atoms, 45 k-points, bands at 1 k-point): 18 s on 4 vCPUs (Intel Xeon).", "BoltzTraP2, band interpolation and Boltzmann transport (24 atoms, 8 bands, 285 irreducible k-points): 9 s on 4 vCPUs (AMD EPYC).", "Together these used 65 vCPU-minutes."]}}